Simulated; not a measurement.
{"formula": "La2In3Al2", "space_group": "C2/m", "property": "plasma frequency and Fermi velocity", "method": {"name": "r²SCAN", "program": "The DFT code and BoltzTraP2 26.3.1", "known_error": "In our tests on 28 metals, its plasma frequencies missed the measured ones by 13% in the median and were mostly too high, most of all in the magnets Fe and FeSn, at 1.7 and 2.6 times the measured."}, "notes": ["BoltzTraP2 interpolated the bands from 826 irreducible k-points. The sums over the Fermi surface are at 300 K, without spin–orbit coupling. The plasma frequency is Drude's, unscreened. All electrons are taken to have one mean free path λ, which isn't calculated. Correlations that make electrons heavier are left out."], "values": {"plasma_frequency_eV": 3.37, "rms_fermi_velocity_1e5_m_per_s": 5.48, "resistivity_times_mean_free_path_1e-16_ohm_m2": 25.4, "lowest_plasma_frequency_eV": 2.31, "highest_plasma_frequency_eV": 3.79, "resistivity_times_mean_free_path_along_best_axis_1e-16_ohm_m2": 19.8, "resistivity_times_mean_free_path_along_worst_axis_1e-16_ohm_m2": 47.1}, "structure": {"cell": {"a": 11.294, "b": 4.544, "c": 7.525, "beta": 110.35}, "sites": [["La", "4i", 0.35, 0, 0.2137], ["In", "2a", 0, 0, 0], ["In", "4i", 0.1088, 0, 0.4374], ["Al", "4i", 0.3483, 0, 0.7573]], "relaxed_in": "r²SCAN", "starting_structure": "a calculated one from the Alexandria database"}, "ground_state": {"method": "r²SCAN", "program": "dft", "energy_above_hull_meV_per_atom": 77, "magnetic_order": "none"}, "notes_on_the_results": {"notes": ["The plasma frequency is 3.79 eV along b, 3.78 at 25° from the normal to the ab plane and 2.31 at 2° from [10−1], with a root mean square of 3.37. On their own k-mesh, these sums have 0.37 states per eV and atom at the Fermi level.", "The resistivity times λ is 19.8 × 10⁻¹⁶ Ω m² along b, 21.6 at 24° from [101] and 47.1 along [10−1], with a harmonic mean of 25.4."]}, "run_times": {"this_property": ["r²SCAN single point with band energies, 5 runs (7 atoms, 240 k-points): from 9 s (bands at 128 k-points) to 17 s (bands at 826 k-points) on 16 vCPUs, summing to 61 s.", "BoltzTraP2, band interpolation and Boltzmann transport, 3 runs (7 atoms, 5 bands): from 5 s (128 irreducible k-points) to 7 s (826 irreducible k-points) on 4 vCPUs (Intel Xeon), summing to 18 s.", "Together these used 17 vCPU-minutes."]}}